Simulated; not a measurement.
{"formula": "Ba3CrN3", "space_group": "P6_3/m", "property": "surface energy and work function", "of": {"face": "(0 0 0 1)", "termination": "Ba3CrN3, with Ba3CrN3 at 2.72 Å beneath it as cut"}, "method": {"name": "r²SCAN on a slab", "program": "dft", "known_error": "In our r²SCAN tests, work functions were 0.2 eV too low on average and up to 0.7 (37 faces of 16 crystals), and five elements' mean surface energies within 21% of measurement; compounds' are untested."}, "notes": ["The surface stress is rough: in our test on one face of a metal, it went from 0.8 to 1.9 N/m with the mesh and the thickness.", "The cut breaks 9.9 Ba–N (2.80 Å) bonds per nm², for the two new faces together.", "The slab is bare and stoichiometric. A learned potential (PET-OMat) chose its cut and starting positions, from which r²SCAN relaxed it. A reconstruction may have been missed, and no other thickness was tried."], "caution": "Some of these results are doubtful; see the notes after them.", "structure": {"cell": {"a": 8.345, "c": 5.44}, "sites": [["Ba", "6h", 0.3616, 0.0794, 0.25], ["Cr", "2c", "1/3", "2/3", 0.25], ["N", "6h", 0.1354, 0.6801, 0.25]], "relaxed_in": "r²SCAN", "starting_structure": "a calculated one from the Materials Project", "slab": {"atoms": 28, "thickness_A": 10.9, "surface_cell": {"a": 8.34, "b": 8.34, "gamma": 120.0}}}, "values": {"surface_energy_J_per_m2": 0.59, "work_function_eV": null, "tensile_surface_stress_averaged_over_directions_N_per_m": 0.7, "outer_atoms_move_out_from_slab_middle_A": {"Ba": 0.01, "Cr": -0.18, "N": -0.15}}, "ground_state": {"method": "r²SCAN", "program": "dft", "energy_above_hull_meV_per_atom": 0, "magnetic_order": "none"}, "notes_on_the_results": {"notes": ["The crystal has next to no gap, but the slab has one of 0.27 eV, and its Fermi level is taken at the middle of that. So its levels are unreliable, and aren't given as values.", "The remaining notes are on the crystal's structure and ground state.", "The ground state's bands, in r²SCAN, touch or overlap only slightly, and that functional can close a real gap."]}, "run_times": {"this_property": ["The learned potential PET-OMat, first guess at the structure, which DFT may not use (14 atoms): 12 s on 4 vCPUs (AMD EPYC).", "The learned potential PET-OMat, screening and relaxations of candidate slabs, 3 runs (at most 112 atoms): from 72 s (1 face) to 10 min (13 faces) on 16 vCPUs (AMD EPYC), summing to 14 min.", "r²SCAN relaxation in a fixed cell, 3 runs (cell with vacuum): from 18 s (28 atoms, 25 k-points, 5 steps) to 74 s (42 atoms, 20 k-points, 6 steps) on 16 vCPUs (AMD EPYC), summing to 2.2 min.", "r²SCAN single point, 6 runs: from 14 s (14 atoms, 588 k-points) to 65 s (42 atoms, 42 k-points, cell with vacuum) on 16 vCPUs (AMD EPYC), summing to 3.6 min.", "r²SCAN single point with band energies (28 atoms, 49 k-points, bands at 8 k-points, cell with vacuum): 26 s on 16 vCPUs (AMD EPYC).", "Together these used 5.3 vCPU-hours.", "These runs were for 3 cuts of its faces together."]}}